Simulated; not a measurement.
{"step": "CCHCHCHC* → CHCHCHC* + C*", "face": "Pt(111)", "about": "Part of a network of reactions for the thermal atomic layer deposition of Pt on itself. The slab was cut from the crystal at rev-vdW-DF2's lattice (a = 3.954 Å), and is 6.8 Å thick, with its lowest 50% of atoms held. In rev-vdW-DF2's tests of this slab with Cl, CO and an adatom, a finer k-mesh than the energies' moved an energy of adsorption by up to 0.02 eV (1.5%), a wider cell (where the site was the same) by 0.03 eV (1.7%), and more held layers by 0.04 eV (2.7%), where the percentages are of those energies' mean size.", "method": "Plane-wave PAW DFT in our DFT code. rev-vdW-DF2 made the structures and vibrations, from starts that learned potentials proposed, and r²SCAN+rVV10, optB88-vdW and RPBE are single points on those structures. optB88-vdW is close kin to rev-vdW-DF2, so their agreement shows little, and RPBE has no dispersion, so it binds large fragments too weakly. A star marks what is adsorbed. Each fragment is alone in its cell on a clean face, where a film that grows is crowded and rough. Energies are electronic, with no zero-point energy unless they say so. The slab is Pt76, with its lowest 38 atoms held, in a cell of 1.29 nm² by 25 Å, with a dipole correction. Its k-mesh is 2×2 shifted for structures and 3×3 shifted for energies, which are extrapolated from a Gaussian smearing of 0.2 eV. Each energy had a search for lower electronic states. rev-vdW-DF2's also tested for a magnet, and the other methods have spin only where it found one. Wavenumbers are with the slab held still, so by the reduced mass the stretch of a bond to one of its atoms is too low, by up to about half where that atom is much the lighter. Reactants and products are each at their lowest found, and apart, from runs that aren't among those timed here. Atoms count as bonded within 1.22 times the sum of their covalent radii plus 0.1 Å, and hollows of different stacking aren't told apart.", "search": "The learned potential PET-MAD began 18 scans and 40 guesses with the bonds half made, and refined the lowest, which it also tried at 24 other places. Another learned potential climbed from 32 copies of the lowest tops. DFT tried 3 of the lowest paths, and a lower one may exist. Moves between sites and conformers are taken to be faster than the step. One calculator jumped between all these structures, which is the likely cause of any warning on its trajectory's energy.", "known_errors": ["Against 15 barriers of small molecules on Ru, Rh, Ir and NiAl, derived from measurements (three are those of functionals that match molecular beams, one of them RPBE), the mean absolute error was 0.41 eV (46% of the mean size) in rev-vdW-DF2, 0.50 (55%) in r²SCAN+rVV10, 0.35 (39%) in optB88-vdW and 0.16 (18%) in RPBE. On average rev-vdW-DF2 put the 7 from the gas 0.56 eV (77%) too low, the 5 splittings on the surface 0.29 eV (31%) too low and the 3 recombinations 0.28 eV (22%) too high. In rev-vdW-DF2, 29 differences between them of over 0.2 eV (0.87 on average) were 58% off, and 86% had the right sign. So rev-vdW-DF2 missed our pass mark (0.2 eV and 25%, with differences under 50% off and 85% right in sign). RPBE met it. Trends between faces are barely tested. No measured case had a halogen, a precursor or a large ligand, or was on Mo or a silicide.", "A random 162 steps were searched again on PET-MAD alone, about three times as hard and from another seed. In rev-vdW-DF2 its top was over 0.1 eV lower (about 14% of a typical barrier) in 24, and that much higher in 11. Only 10 of the lower ones were converged saddles that lead to the products, and those were at most 0.5 eV lower.", "As a test of the program alone, VASP made r²SCAN+rVV10 single points on the same structures for 1099 steps of smaller fragments without spin. Its barriers differed from our DFT code's by a mean 0.004 eV (0.6% of their mean size), and by at most 0.03."], "outcome": "The top is a saddle that was converged on DFT's forces, with a negative curvature along its mode. DFT relaxations from its two sides gave the structures before and after it. Those could stop at 0.05 eV/Å, so either may be a shelf and no true minimum.", "top_above_the_reactants_eV": {"rev-vdW-DF2": 1.64, "r²SCAN+rVV10": 1.47, "optB88-vdW": 1.75, "RPBE": 1.87, "range": "0.40 eV, 24% of their mean size (0.28 eV without RPBE)"}, "reaction_energy_eV": {"rev-vdW-DF2": 0.67, "r²SCAN+rVV10": 0.42, "optB88-vdW": 0.72, "RPBE": 0.83, "range": "0.41 eV, 62% of their mean size (0.30 eV without RPBE)", "signs": "agree"}, "rates": {"about": "By transition-state theory, at kT/h over the highest in free energy of the top and the two sides, with no tunnelling, diffusion or count of equivalent paths. Where two fragments meet, a constant is per site, and is to be multiplied by both coverages. The adsorbate's atoms vibrate harmonically on a rigid slab, with imaginary modes and those under 50 cm⁻¹ raised to that, which understates the entropy of what is loosely bound.", "°C": [200, 300, 400], "forward": {"rev-vdW-DF2_zero_point_change_to_the_top_eV": -0.05, "rev-vdW-DF2_prefactor_over_the_top_at_300_°C_per_s": "2.0e+12", "log10_rate_constant_per_s": {"rev-vdW-DF2": [-4.7, -1.7, 0.4], "r²SCAN+rVV10": [-2.9, -0.3, 1.6], "optB88-vdW": [-5.9, -2.7, -0.4], "RPBE": [-7.1, -3.7, -1.3], "range": [4.2, 3.4, 2.9], "range_without_RPBE": [3.0, 2.4, 2.0]}}, "backward": {"rev-vdW-DF2_zero_point_change_to_the_top_eV": -0.01, "rev-vdW-DF2_prefactor_over_the_top_at_300_°C_per_s": "3.6e+12", "log10_rate_constant_per_s": {"rev-vdW-DF2": [2.3, 4.1, 5.4], "r²SCAN+rVV10": [1.4, 3.4, 4.8], "optB88-vdW": [1.7, 3.6, 5.0], "RPBE": [1.6, 3.5, 4.9], "range": [0.9, 0.7, 0.6], "range_without_RPBE": [0.9, 0.7, 0.6]}}}, "in_rev-vdW-DF2": {"apart": {"CCHCHCHC*": "C to 3 Pt (×2)", "C*": "C to 3 Pt", "CHCHCHC*": "C to 3 Pt; C to 1 Pt (×2)"}, "along_the_path": {"before": {"eV_against_the_top_on_the_structures_mesh": -1.66, "parting_C6–C8_Å": 1.41, "bonded": "C to 3 Pt (×2)"}, "top": {"eV_against_the_top_on_the_structures_mesh": 0.0, "parting_C6–C8_Å": 2.22, "bonded": "C to 3 Pt (×2); C to 1 Pt (×2)"}, "after": {"eV_against_the_top_on_the_structures_mesh": -0.08, "parting_C6–C8_Å": 2.68, "bonded": "C to 3 Pt (×2); C to 1 Pt (×2)"}}, "at_the_top": {"bonds_to_the_slab_Å": {"C1–Pt(s)": [1.97, 2.0, 2.1], "C2–Pt(s)": [2.23], "C6–Pt(s)": [2.05], "C8–Pt(s)": [1.88, 1.92, 1.97]}, "own_bonds_Å": {"C1–C2": 1.43, "C2–H3": 1.1, "C2–C4": 1.46, "C4–H5": 1.1, "C4–C6": 1.35, "C6–H7": 1.09}, "bader_charge_e": -0.39, "bader_charges_e": {"C1": -0.24, "C2": -0.03, "H3": 0.07, "C4": 0.01, "H5": 0.05, "C6": -0.1, "H7": 0.07, "C8": -0.24}, "work_function_eV": {"clean": 5.95, "with_it": 5.25}, "d_band_centre_of_the_bonded_atoms_when_clean_eV": -2.18, "largest_move_of_a_slab_atom_Å": 0.36, "wavenumbers_cm-1": "176i 201 242 304 376 402 434 476 588 604 683 692 765 873 897 943 1119 1181 1256 1331 1508 3017 3034 3079", "structure_Å": "C1 0.00 0.00 1.17; C2 -0.48 0.89 2.17; H3 -1.35 0.53 2.74; C4 0.32 1.92 2.84; H5 0.21 1.96 3.93; C6 1.14 2.82 2.26; H7 1.74 3.50 2.87; C8 2.42 1.73 0.80; Pt(s) -0.64 -1.56 0.14; Pt(s) -1.02 1.48 0.08; Pt(s) 1.70 0.08 0.12; Pt(s) 1.23 3.19 0.24; Pt(s) 4.14 1.94 0.09"}}, "run_times": ["a search for a fragment's poses with the learned potential PET-MAD (84 atoms): 656 s on 16 vCPUs (AMD EPYC).", "a search for a step's saddles with the learned potential PET-MAD (84 atoms): 1,501 s on 16 vCPUs (Intel Xeon).", "rev-vdW-DF2 search for a saddle and its ends in our DFT code, with the learned potential PET-MAD choosing the steps (84 atoms): 1,138 s on 16 vCPUs (AMD EPYC).", "rev-vdW-DF2 relaxation of a slab in our DFT code (76 atoms): 85 s on 16 vCPUs (Intel Xeon).", "rev-vdW-DF2 single point on a slab in our DFT code, with a search for lower electronic states, 3 runs (76 to 84 atoms): 26 to 840 s each on 16 vCPUs (AMD EPYC, Intel Xeon).", "r²SCAN+rVV10 single point on a slab in our DFT code, with a search for lower electronic states, 2 runs (76 to 84 atoms): 201 to 364 s each on 16 vCPUs (AMD EPYC).", "optB88-vdW single point on a slab in our DFT code, with a search for lower electronic states, 2 runs (76 to 84 atoms): 77 to 106 s each on 16 vCPUs (AMD EPYC).", "RPBE single point on a slab in our DFT code, with a search for lower electronic states, 2 runs (76 to 84 atoms): 88 to 94 s each on 16 vCPUs (AMD EPYC, Intel Xeon).", "searches for saddles and their ends with a learned potential, and not DFT (84 atoms): 19 s on one shared H100.", "rev-vdW-DF2 force constants of an adsorbate by finite differences in our DFT code, 2 runs (84 atoms): 1,071 to 1,680 s each on 16 vCPUs (Intel Xeon)."]}